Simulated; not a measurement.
{"formula": "BaAgPoF", "space_group": "P4/nmm", "property": "spin–orbit splittings at the band edges", "method": {"name": "r²SCAN with spin–orbit coupling", "program": "dft", "known_error": "In our tests on 11 semiconductors with no atom heavier than tellurium, r²SCAN's split-off energies were typically 5% under the measured ones (in Carrier and Wei, arXiv:cond-mat/0403409), while its gaps are usually too narrow, and its spin splittings have had only one test against measurement (Sakano et al., arXiv:1205.3005)."}, "notes": ["The bands, and so the gap, were made self-consistent with spin–orbit coupling, with no atom moved.", "The crystal has an inversion, which with time reversal keeps every level twofold, so no band's spins are split.", "The remaining notes are on the crystal's structure and ground state.", "Nearly all the compounds of Po from which the hull is built are copies of like elements' compounds, so a missing competing phase is likelier than usual.", "Without spin–orbit coupling, the gap in r²SCAN+rVV10 of a compound of Pb, Bi or Po can be far wider than the real one, as it is in PbTe and Bi₂Te₃.", "With spin–orbit coupling a gap in r²SCAN+rVV10 is usually too narrow, so it needn't be nearer the real one than the gap without."], "values": {"r²SCAN_gap_without_the_coupling_eV": 1.4, "r²SCAN_gap_with_the_coupling_eV": 0.81, "valence_top_at": "Γ", "conduction_bottom_at": "Γ", "valence_spin_splitting_meV": 0, "valence_spin_splitting_coefficient_α_eV_Å": 0, "conduction_spin_splitting_meV": 0, "conduction_spin_splitting_coefficient_α_eV_Å": 0}, "structure": {"origin_choice": 2, "cell": {"a": 4.608, "c": 9.649}, "sites": [["Ba", "2c", 0.25, 0.25, 0.3592], ["Ag", "2a", 0.75, 0.25, 0], ["Po", "2c", 0.25, 0.25, 0.8077], ["F", "2b", 0.75, 0.25, 0.5]], "relaxed_in": "r²SCAN+rVV10", "starting_structure": "a guess, made by putting other elements into another crystal's structure, with its cell estimated from like compounds, by learned potentials and a fit to DFT's volumes"}, "ground_state": {"method": "r²SCAN+rVV10", "program": "dft", "energy_above_hull_meV_per_atom": 0, "magnetic_order": "none"}, "notes_on_the_results": {"notes": ["Without the coupling, neither edge is a threefold level that lies clear of the other bands, so no split-off energy is given."]}, "run_times": {"this_property": ["r²SCAN single point, 2 runs (8 atoms): 10 s (75 k-points) and 18 s (192 k-points) on 4 vCPUs (Intel Xeon).", "r²SCAN single point with band energies, 2 runs (8 atoms, 75 k-points): 6 s (bands at 3 k-points) and 32 s (bands at 58 k-points) on 4 vCPUs (Intel Xeon).", "r²SCAN+SOC single point with band energies (8 atoms, 75 k-points, with a search for the band edges over many further k-points): 88 s on 16 vCPUs (Intel Xeon).", "Together these used 28 vCPU-minutes."]}}